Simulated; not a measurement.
{"formula": "CoRhZnAl", "space_group": "F-43m", "property": "relaxed structure and formation energy", "method": {"name": "r²SCAN", "program": "dft", "known_error": "On magnetic metals in our tests, it missed measured formation enthalpies by 0.08 eV per atom and volumes by 2% on average. Its competing phases and elements may have used any of our builds. Put on one zero, their energies agreed within 0.13 meV per atom in nine of ten, but about one magnetic run in fifty ended in another state."}, "notes": ["A learned potential took the relaxation's first steps, and DFT finished it. No distortion of lower symmetry was looked for, except any that an order of spins or orbitals brings, so the crystal may be unstable against one.", "The hull is built from a list of measured and predicted phases of these elements, in the same method. Most of those were relaxed by a learned potential and then loosely by DFT, which in a few left the potential's cell as it was.", "In our tests the cohesive energies of 22 transition metals missed by 0.4 eV per atom on average, and a compound carries its elements' errors in proportion.", "The states at the Fermi level are averaged over about 0.1 eV.", "Our list of phases has no other structure of this formula, so none was compared.", "r²SCAN puts the magnetic metals Cr, Fe and Co too low in energy beside many of their compounds, so one that has been made can seem unstable, most of all where that element is among its competing phases. In our tests, the formation energies of CoSb, Co₂P, Zr₂Co, HfCo₂, FeGe, FeSi and Cr₃Si lay about 0.1 to 0.2 eV per atom above measured ones, but those of Pt's alloys with Cr or Fe (CrPt₃, FePt, FePt₃ and Fe₃Pt) lay about as far below.", "r²SCAN can give a metal moments that are too large, or that the real one lacks, and can choose the wrong order."], "values": {"formation_energy_eV_per_atom": -0.526, "energy_above_hull_meV_per_atom": 86, "cohesive_energy_eV_per_atom": 4.33, "band_gap_eV": 0.0, "states_at_fermi_level_per_eV_per_atom": 0.25, "unenhanced_sommerfeld_coefficient_mJ_per_K2_per_mol_of_atoms": 0.59, "density_g_per_cm3": 8.36, "volume_Å3_per_atom": 12.62, "magnetic_order": "antiferromagnetic", "kind_of_order_is_decided_in_this_method": true, "net_moment_μB_per_formula_unit": 0.0, "dimensions_of_bonding": 3, "is_polar": false, "nearest_neighbours_Å": {"Co–Al": 2.54, "Co–Zn": 2.54, "Rh–Zn": 2.54}, "neighbours": {"Co": "4 Zn at 2.54 Å, 4 Al at 2.54 Å and 6 Rh at 2.93 Å", "Rh": "4 Zn at 2.54 Å, 4 Al at 2.54 Å and 6 Co at 2.93 Å", "Zn": "4 Co at 2.54 Å, 4 Rh at 2.54 Å and 6 Al at 2.93 Å", "Al": "4 Co at 2.54 Å, 4 Rh at 2.54 Å and 6 Zn at 2.93 Å"}, "lowest_mixture_of_other_formulas": [{"formula": "RhAl", "space_group": "Pm-3m", "share_of_atoms": 0.5, "formation_energy_eV_per_atom": -1.167, "structure_is_from": "the Materials Project"}, {"formula": "Co2Zn3", "space_group": "P4_132", "share_of_atoms": 0.417, "formation_energy_eV_per_atom": -0.069, "structure_is_from": "our own calculations"}, {"formula": "Co", "share_of_atoms": 0.083}], "energy_above_that_mixture_meV_per_atom": 86}, "structure": {"cell": {"a": 5.867}, "sites": [["Co", "4a", 0, 0, 0], ["Rh", "4b", 0.5, 0.5, 0.5], ["Zn", "4c", 0.25, 0.25, 0.25], ["Al", "4d", 0.75, 0.75, 0.75]], "relaxed_in": "r²SCAN", "before_relaxation": {"source": "a calculated one from the Open Quantum Materials Database", "space_group": "F-43m", "cell": {"a": 5.88}, "sites": [["Co", "4a", 0, 0, 0], ["Rh", "4b", 0.5, 0.5, 0.5], ["Zn", "4c", 0.25, 0.25, 0.25], ["Al", "4d", 0.75, 0.75, 0.75]]}}, "notes_on_the_results": {"notes": ["The formation energy is relative to ferromagnetic fcc Co (lower in r²SCAN than its usual form), fcc Rh, hcp Zn and fcc Al.", "Its electrons could fill whole bands, but these overlap the next by at least 1.70 eV."]}, "run_times": {"relaxation_and_ground_state": ["The learned potential PET-OMat, first guess at the structure, which DFT may not use (4 atoms): 6 s on 4 vCPUs (AMD EPYC).", "r²SCAN single point, 9 runs: from 7 s (4 atoms, 6×6×6 k-mesh, spin-polarised) to 52 s (16 atoms, 216 k-points, spin-polarised, light settings) on 4 vCPUs (Intel Xeon), summing to 3.1 min.", "r²SCAN relaxation, 2 runs (4 atoms, 9×9×9 k-mesh, spin-polarised): 13 s (4 steps) and 19 s (6 steps) on 4 vCPUs (Intel Xeon).", "r²SCAN relaxation, 3 runs (spin-polarised): from 12 s (8 atoms, 500 k-points, 5 steps) to 14 s (4 atoms, 16×16×16 k-mesh, 5 steps) on 16 vCPUs (Intel Xeon), summing to 40 s.", "r²SCAN single point (8 atoms, 432 k-points, spin-polarised, light settings): 3.1 min on 4 vCPUs (Intel Xeon).", "r²SCAN single point with band energies (8 atoms, 864 k-points, bands at 213 k-points, spin-polarised): 44 s on 16 vCPUs (Intel Xeon).", "Together these used 50 vCPU-minutes."]}}